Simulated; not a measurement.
{"formula": "Ag2CdSiSe2S2", "space_group": "C2", "property": "point defect", "of": {"defect": "S vacancy"}, "method": {"name": "DD-RSH-CAM supercell at one k-point, with the atoms held where r²SCAN left them after a search in PBEsol, and corrected for its size", "program": "VASP 6.6.1, with our DFT code for the band gap and the permittivities, and pydefect 0.10.1 for the correction", "known_error": "Seven anion vacancies' levels were 0.2 eV from measured ones on average."}, "notes": ["Charges from +2 to −2 were calculated, in a supercell of 48 atoms whose images lie 10.8 Å apart. There, at one mean-value k-point, away from Γ, VASP relaxed 14 defect structures with PBEsol, and then, with r²SCAN, the best at each charge that the defect held. A relaxation stops, often at its first step in the second functional, once it is predicted to gain under 4 meV more in the first or 8 meV in the second, and that gain is counted. One that runs out of steps may have up to 50 meV left. The size correction (after Kumagai and Oba) uses a static permittivity of 8.7 to 10.2 by axis.", "Only the nearest neighbours are listed, so longer bonds may be left out.", "The remaining notes are on the crystal's structure and ground state.", "r²SCAN puts Cu's and Ag's filled d levels too high, so such a compound's gap is typically 0.6 to 1.1 eV too narrow, and can close."], "caution": "Some of these results are doubtful; see the notes after them.", "structure": {"cell": {"a": 13.061, "b": 5.675, "c": 5.685, "beta": 115.06}, "sites": [["Ag", "4c", 0.2498, 0, 0.2875], ["Cd", "2a", 0, 0.5184, 0], ["Si", "2b", 0, 0.0255, 0.5], ["Se", "4c", 0.1207, 0.7959, 0.8344], ["S", "4c", 0.1065, 0.2337, 0.3819]], "relaxed_in": "r²SCAN", "starting_structure": "a calculated one from the Open Quantum Materials Database"}, "values": {"host_band_gap_eV": 2.15, "stable_charges": [2, 0, -1], "transition_levels": [{"charges": "+2/0", "above_valence_band_eV": 0.74, "below_conduction_band_eV": 1.42}, {"charges": "0/-1", "above_valence_band_eV": 1.88, "below_conduction_band_eV": 0.27}]}, "ground_state": {"method": "r²SCAN", "program": "our DFT code", "energy_above_hull_meV_per_atom": 33, "magnetic_order": "none"}, "notes_on_the_results": {"notes": ["VASP then ran DD-RSH-CAM on five of the defect's structures and on the perfect cell, with the atoms held. Those are the states that were stable in r²SCAN or might become so, and the hybrid hasn't tested any other charge. The valence-band top is the perfect cell's highest level, moved by r²SCAN's step from its k-point to the true top, and the gap of 2.2 eV is DD-RSH-CAM's by our DFT code. DD-RSH-CAM's share of exact exchange falls from 100% at short range to 15% at long range, which is the inverse of the crystal's electronic permittivity, and is half way between at 0.4 Å.", "As the Fermi level rises through the gap, the defect's charge goes from +2 to 0, then −1. (+2/0) lies 0.74 eV above the valence-band top and 1.42 eV below the conduction-band bottom. It takes more than one electron at once (negative U), and there the charge +1 lies 0.56 eV higher. (0/−1) lies 1.88 eV above the valence-band top and 0.27 eV below the conduction-band bottom.", "Counting from the valence-band top, the study from r²SCAN's energies, in HSE06's gap of 1.7 eV, has (+2/0) at 0.32 eV; (0/−1) at 1.51 eV. That puts (+2/0) 1.40 eV and (0/−1) 0.20 eV below HSE06's conduction-band bottom.", "At a charge of +2, its nearest Si (at first 2.14 Å away) moves about 0.75 Å outwards, its 2 nearest Ag (at first 2.52 Å away) move about 0.8 Å outwards, and its nearest Cd (at first 2.59 Å away) moves about 0.7 Å outwards. At a charge of 0, one Ag atom nearby moves 1.4 Å towards the site, and then has 1 Si at 2.64 Å, 2 Se at 2.65 to 3.17 Å, 1 Ag at 2.66 Å and 1 Cd at 3.08 Å, while one other Ag atom moves 1.2 Å towards the site. At a charge of −1, with one unpaired electron and 57% of the atoms' spin on one Cd, one Si and two Ag, one Ag atom nearby moves 1.7 Å towards the site, and then has 1 Si at 2.48 Å, 1 Ag at 2.74 Å, 1 Se at 2.74 Å and 1 Cd at 2.78 Å, while one other Ag atom moves 0.9 Å.", "Not every starting structure settled in the search for a distortion that traps an electron at a charge of +2, so a lower state at a charge of +1 may have been missed."]}, "run_times": {"this_property": ["Our DFT code, r²SCAN DFPT permittivity and Born charges with their ground state (8 atoms, 128 k-points, further k-points of its own for the field's response): 66 s on 16 vCPUs (AMD EPYC).", "Our DFT code, RPA@r²SCAN dielectric matrix at one q-point with its ground state (8 atoms, 4 k-points, 796 empty bands, 150 eV screening cutoff): 19 s on 16 vCPUs (AMD EPYC).", "Our DFT code, DD-RSH-CAM single point (8 atoms, 75 k-points): 98 s on 16 vCPUs (AMD EPYC).", "Our DFT code, DD-RSH-CAM's screened stand-in single point with band energies (8 atoms, 75 k-points, bands at 2 k-points): 2.8 min on 16 vCPUs (AMD EPYC).", "Our DFT code, r²SCAN single point (8 atoms, 48 k-points): 9 s on 4 vCPUs (Intel Xeon 6975P-C).", "Our DFT code, HSE06 single point with band energies (8 atoms, 75 k-points, bands at 2 k-points): 75 s on 16 vCPUs (AMD EPYC).", "Our DFT code, r²SCAN single point with band energies (8 atoms, 5×5×5 k-mesh, bands at 4 k-points): 21 s on 4 vCPUs (AMD EPYC).", "Our DFT code, r²SCAN DFPT Γ-point phonons, permittivity and Born charges with their ground state (8 atoms, 128 k-points, further k-points of its own for the field's response): 4.7 min on 16 vCPUs (Intel Xeon).", "pydefect, finite-size charge corrections, 26 runs: 2 to 4 s each on 4 vCPUs (AMD EPYC), summing to 82 s.", "Its runs, timed or not, include those on the perfect crystal, and the semilocal search for the defect's structures."]}}